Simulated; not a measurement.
{"formula": "MgO", "space_group": "Fm-3m", "property": "pair of antisites", "of": {"defect": "Mg and O on each other's sites", "charge": 0}, "method": {"name": "r²SCAN supercell, relaxed in a fixed cell", "program": "dft", "known_error": "It wasn't checked against measurement; in seven tests a larger cell changed it by up to 0.34 eV, and may change it by more where the two atoms aren't neighbours or leave their sites."}, "notes": ["DFT relaxed at least one pair, and any others may have been relaxed only by a learned potential (PET-OMat).", "Only the neutral defect was calculated, though in a crystal with a gap a charged one may cost less.", "The remaining notes are on the crystal's structure and ground state.", "The gap in r²SCAN is typically 20 to 30% too narrow, by our tests."], "caution": "The crystal's structure or ground state is in some doubt; see the notes after the results.", "structure": {"cell": {"a": 4.204}, "sites": [["Mg", "4a", 0, 0, 0], ["O", "4b", 0.5, 0.5, 0.5]], "relaxed_in": "r²SCAN", "starting_structure": "a measured one from the Crystallography Open Database"}, "values": {"energy_to_exchange_two_nearby_atoms_eV": null}, "ground_state": {"method": "r²SCAN", "program": "dft", "energy_above_hull_meV_per_atom": 0, "magnetic_order": "none"}, "notes_on_the_results": {"notes": ["Its energy isn't settled. No pair that was calculated stays exchanged: on relaxing, an atom goes back to its own site, or to another site of its element, or a like atom takes the site that it left.", "The remaining notes are on the crystal's structure and ground state.", "Learned potentials relaxed some other structures of this formula and put them higher, and DFT didn't calculate them, so one may still be lower."]}, "run_times": {"this_property": ["The learned potential PET-OMat, relaxations of a supercell with an antisite pair, 2 runs (96 atoms, 1 defect position): 26 to 84 s each on 16 vCPUs (AMD EPYC).", "r²SCAN relaxation in a fixed cell, 3 runs (96 atoms, 8 k-points): from 2.3 min (4 steps) to 11 min (17 steps) on 16 vCPUs, summing to 16 min.", "r²SCAN single point, 6 runs (96 atoms, 8 k-points, spin-polarised): 2.3 to 5.2 min each on 16 vCPUs, summing to 18 min.", "r²SCAN single point, 2 runs (2 atoms): 2 s (384 k-points) and 5 s (1,296 k-points) on 4 vCPUs (Intel Xeon).", "Together these used 9.6 vCPU-hours.", "Its runs, timed or not, include those on the perfect crystal."]}}